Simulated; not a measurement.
{"material": "amorphous SiTiO₄ on Si", "family": "amorphous insulators on silicon, germanium and other cubic channels", "design": {"channel": "Si", "host": "Si", "guest": "Ti", "share": 0.5, "nitrogen": 0}, "what": "one cell of amorphous SiTiO₄", "formula": "Ti18O72Si18", "method": "Quenched from the melt with the learned potential PET-MAD, which also gave the vibrations, and relaxed with its cell in r²SCAN (our DFT code). The gap with vibrations is from one snapshot, so its difference from the gap at rest is noisy. A gap is at Γ. It passes over one filled level for every 20 anions, and up to as many empty ones that are spread over fewer than ten atoms. The optical permittivity is from r²SCAN in VASP.", "check_against_measurements": {"summary": "This method failed its check, against internal photoemission from one group on 12 channels and photoemission from seven groups on silicon. Between channels, a change in the insulator's conduction edge over the channel's valence edge was 0.68 eV off (root mean square), where 0.5 was allowed and predicting no change gives 0.70. A change of insulator was 0.69 eV off for electrons, against 0.64, and 0.87 for holes, against 0.92. Without silica, both were about twice as far off as predicting no change. Against internal photoemission, the conduction edges of insulators other than silica lay 0.5 eV too low on silicon, on average, and 0.5 eV too high on germanium. Barriers for holes were 0.7 eV too high on average, and Al₂O₃'s and HfO₂'s on silicon 0.9 to 2.3 eV too high. Nine of the alloy channels weren't compared, SiGe among them. The channel's gap, which the barrier for electrons subtracts, is unchecked, as are the density, the permittivity and the bonds.", "properties": {}}, "caveats": ["By our own rule, a cell is partly crystallised if its cations' strongest Bragg peak is over half a perfect crystal's. Glassy ones have 0.15 to 0.4 of it, and some lie between.", "The hybrid's gaps of these glasses can miss those of real films by about 2 eV either way. Silica's is 9.9 eV against a measured 8.9 (Afanas'ev and Stesmans, 2000)."], "quench_ps": 13.8, "partly_crystallised": false, "density_g_cm3": 2.407, "optical_permittivity_zz": 2.883, "gap_ev": {"r2scan": 3.877, "hse06": 5.053, "dielectric_dependent_pbe0": 6.827, "dielectric_dependent_pbe0_with_vibrations": 6.41}, "cations": {"Si": {"anions_around": 4.0, "median_bond_angstrom": 1.619}, "Ti": {"anions_around": 4.556, "median_bond_angstrom": 1.829}}, "largest_force_left_ev_angstrom": 0.017, "structure_from_learned_potential": {"lattice_angstrom": [[12.063, 0.0, 0.0], [0.0, 12.063, 0.0], [0.0, 0.0, 12.063]], "sites_fractional": [["Ti", 0.3511, 0.0487, 0.5432], ["O", 0.7005, 0.0807, 0.9366], ["O", 0.2456, 0.2174, 0.0082], ["Ti", 0.9937, 0.8678, 0.3021], ["Si", 0.3367, 0.9034, 0.996], ["Ti", 0.5857, 0.4234, 0.6588], ["O", 0.9096, 0.2666, 0.29], ["Ti", 0.9974, 0.7234, 0.0457], ["Si", 0.2273, 0.5751, 0.0819], ["O", 0.6618, 0.9702, 0.5476], ["Si", 0.7873, 0.5638, 0.1246], ["O", 0.974, 0.7231, 0.8936], ["O", 0.3428, 0.8949, 0.507], ["Si", 0.9797, 0.4111, 0.8175], ["Si", 0.8055, 0.0619, 0.0159], ["Si", 0.653, 0.0143, 0.8294], ["Ti", 0.0545, 0.6622, 0.7864], ["O", 0.6779, 0.2724, 0.1951], ["Si", 0.4531, 0.6912, 0.0373], ["O", 0.7123, 0.3711, 0.5936], ["O", 0.5971, 0.7228, 0.6803], ["O", 0.7498, 0.7068, 0.8095], ["O", 0.6991, 0.0159, 0.3116], ["Ti", 0.0178, 0.1463, 0.1881], ["O", 0.0752, 0.2703, 0.4778], ["O", 0.9248, 0.0281, 0.2557], ["Si", 0.3664, 0.1647, 0.9823], ["O", 0.0632, 0.5179, 0.8148], ["O", 0.5237, 0.8481, 0.3858], ["O", 0.6498, 0.3475, 0.9749], ["O", 0.8397, 0.4393, 0.1334], ["O", 0.7532, 0.9841, 0.7455], ["O", 0.8512, 0.1723, 0.082], ["O", 0.843, 0.8459, 0.2785], ["Ti", 0.8221, 0.2957, 0.1694], ["O", 0.1057, 0.9697, 0.8724], ["O", 0.5256, 0.5553, 0.3494], ["O", 0.528, 0.4462, 0.1598], ["O", 0.0369, 0.2852, 0.1181], ["Si", 0.7327, 0.7016, 0.6733], ["O", 0.5134, 0.6608, 0.1529], ["O", 0.8777, 0.9968, 0.5709], ["O", 0.3406, 0.6189, 0.0261], ["O", 0.9377, 0.3932, 0.6904], ["Ti", 0.2055, 0.8287, 0.2228], ["O", 0.2353, 0.6033, 0.2146], ["O", 0.063, 0.7541, 0.2316], ["O", 0.1183, 0.1676, 0.2967], ["O", 0.7747, 0.5892, 0.615], ["Si", 0.7675, 0.9393, 0.6207], ["O", 0.7698, 0.973, 0.1096], ["O", 0.8849, 0.6533, 0.1168], ["Si", 0.0, 0.957, 0.5418], ["O", 0.2383, 0.878, 0.0853], ["O", 0.5963, 0.8965, 0.8627], ["Ti", 0.999, 0.3563, 0.3831], ["O", 0.0707, 0.9004, 0.6402], ["O", 0.1517, 0.6637, 0.4642], ["O", 0.0036, 0.8446, 0.4599], ["O", 0.4362, 0.8241, 0.0398], ["O", 0.7, 0.5767, 0.2258], ["O", 0.0529, 0.3192, 0.8817], ["Si", 0.8002, 0.9678, 0.2403], ["O", 0.0044, 0.8721, 0.0552], ["O", 0.0552, 0.0567, 0.4777], ["O", 0.1711, 0.7431, 0.7179], ["O", 0.5204, 0.3089, 0.7232], ["O", 0.1276, 0.6501, 0.032], ["Ti", 0.7184, 0.4637, 0.9063], ["Ti", 0.201, 0.5628, 0.3586], ["Ti", 0.1351, 0.3173, 0.0115], ["Ti", 0.5697, 0.317, 0.0977], ["O", 0.3919, 0.1925, 0.8541], ["O", 0.4121, 0.6875, 0.4815], ["Si", 0.1305, 0.1556, 0.4307], ["Ti", 0.0916, 0.7477, 0.5743], ["O", 0.9017, 0.438, 0.4593], ["Si", 0.0291, 0.9821, 0.98], ["O", 0.8641, 0.4348, 0.8833], ["Si", 0.5659, 0.56, 0.223], ["O", 0.3712, 0.0327, 0.004], ["O", 0.5687, 0.0975, 0.7715], ["O", 0.0737, 0.0701, 0.0732], ["Si", 0.4716, 0.1857, 0.7472], ["O", 0.2014, 0.4477, 0.051], ["O", 0.4109, 0.15, 0.6362], ["Si", 0.3999, 0.8083, 0.423], ["O", 0.4975, 0.4971, 0.5592], ["O", 0.7158, 0.5702, 0.0104], ["O", 0.9922, 0.6657, 0.6461], ["O", 0.2548, 0.1343, 0.467], ["O", 0.3216, 0.7966, 0.3126], ["O", 0.475, 0.0627, 0.4442], ["O", 0.3243, 0.5025, 0.4177], ["Ti", 0.8372, 0.4526, 0.5934], ["O", 0.6407, 0.4933, 0.7818], ["O", 0.1323, 0.9387, 0.2858], ["O", 0.0985, 0.4575, 0.3346], ["Ti", 0.1982, 0.9084, 0.7653], ["Ti", 0.5904, 0.9792, 0.4156], ["Si", 0.4423, 0.5599, 0.4546], ["O", 0.3036, 0.8695, 0.871], ["O", 0.458, 0.224, 0.0622], ["O", 0.7917, 0.8067, 0.6151], ["O", 0.9073, 0.0227, 0.9393], ["O", 0.2666, 0.9987, 0.6797], ["O", 0.5243, 0.6661, 0.9261], ["Ti", 0.605, 0.7496, 0.8308]]}, "structure_after_r2scan": {"lattice_angstrom": [[12.318, -0.07, -0.024], [-0.07, 12.121, 0.033], [-0.024, 0.033, 11.642]], "sites_fractional": [["Ti", 0.3502, 0.0519, 0.5454], ["O", 0.7039, 0.0921, 0.9258], ["O", 0.2533, 0.2253, 0.0025], ["Ti", 0.9909, 0.8663, 0.2874], ["Si", 0.3353, 0.9058, 0.9974], ["Ti", 0.589, 0.416, 0.6501], ["O", 0.9168, 0.2645, 0.2905], ["Ti", 0.9937, 0.7294, 0.0474], ["Si", 0.2202, 0.5879, 0.0613], ["O", 0.6648, 0.9475, 0.5435], ["Si", 0.7837, 0.5627, 0.1233], ["O", 0.9659, 0.739, 0.8909], ["O", 0.3439, 0.8997, 0.5081], ["Si", 0.9654, 0.4001, 0.8236], ["Si", 0.8055, 0.0731, 0.0104], ["Si", 0.6606, 0.0135, 0.8215], ["Ti", 0.0574, 0.6608, 0.8098], ["O", 0.6758, 0.2667, 0.2176], ["Si", 0.4495, 0.695, 0.0305], ["O", 0.7105, 0.3773, 0.5717], ["O", 0.6141, 0.723, 0.6759], ["O", 0.7572, 0.7023, 0.8162], ["O", 0.7019, 0.0185, 0.315], ["Ti", 0.0162, 0.1538, 0.1867], ["O", 0.0817, 0.2698, 0.4805], ["O", 0.9246, 0.0309, 0.255], ["Si", 0.3709, 0.1664, 0.9995], ["O", 0.0275, 0.5185, 0.8375], ["O", 0.5137, 0.8542, 0.3747], ["O", 0.6369, 0.3343, 0.9905], ["O", 0.8313, 0.4398, 0.1496], ["O", 0.7615, 0.99, 0.7373], ["O", 0.8508, 0.1833, 0.0798], ["O", 0.8408, 0.8487, 0.2717], ["Ti", 0.8136, 0.2949, 0.1812], ["O", 0.0985, 0.9619, 0.8739], ["O", 0.5338, 0.5727, 0.3599], ["O", 0.5328, 0.4475, 0.176], ["O", 0.0503, 0.2915, 0.1187], ["Si", 0.7465, 0.7002, 0.6749], ["O", 0.5034, 0.6591, 0.1514], ["O", 0.8789, 0.9948, 0.5525], ["O", 0.3356, 0.6288, 0.0105], ["O", 0.9273, 0.3891, 0.69], ["Ti", 0.2026, 0.8127, 0.2225], ["O", 0.2194, 0.6223, 0.1977], ["O", 0.0542, 0.7468, 0.2187], ["O", 0.1183, 0.1633, 0.2958], ["O", 0.7859, 0.5894, 0.6133], ["Si", 0.7759, 0.9346, 0.613], ["O", 0.7676, 0.9843, 0.1061], ["O", 0.8827, 0.649, 0.1072], ["Si", 0.0007, 0.9525, 0.5361], ["O", 0.2373, 0.8648, 0.0826], ["O", 0.6147, 0.8944, 0.8651], ["Ti", 0.0105, 0.3576, 0.381], ["O", 0.0575, 0.8913, 0.6443], ["O", 0.1491, 0.6627, 0.4626], ["O", 0.0047, 0.8434, 0.4503], ["O", 0.4356, 0.8276, 0.0352], ["O", 0.6969, 0.5916, 0.222], ["O", 0.0525, 0.314, 0.8756], ["Si", 0.8008, 0.9727, 0.2406], ["O", 0.9919, 0.8792, 0.0635], ["O", 0.068, 0.0539, 0.4869], ["O", 0.17, 0.7429, 0.7242], ["O", 0.5373, 0.2939, 0.7154], ["O", 0.1238, 0.6591, 0.9967], ["Ti", 0.7114, 0.4402, 0.9093], ["Ti", 0.2036, 0.5719, 0.3532], ["Ti", 0.1412, 0.3211, 0.0045], ["Ti", 0.5644, 0.3127, 0.1225], ["O", 0.425, 0.1926, 0.8764], ["O", 0.4187, 0.6957, 0.4983], ["Si", 0.136, 0.1552, 0.4341], ["Ti", 0.0878, 0.7423, 0.5821], ["O", 0.9123, 0.44, 0.4517], ["Si", 0.0212, 0.9854, 0.9797], ["O", 0.8508, 0.3967, 0.8937], ["Si", 0.5664, 0.5685, 0.2271], ["O", 0.3628, 0.0345, 0.0212], ["O", 0.5677, 0.0806, 0.7566], ["O", 0.0703, 0.0757, 0.0691], ["Si", 0.4796, 0.1778, 0.7524], ["O", 0.1978, 0.459, 0.0364], ["O", 0.3945, 0.1496, 0.6541], ["Si", 0.3983, 0.8098, 0.4268], ["O", 0.4909, 0.4963, 0.5658], ["O", 0.716, 0.5563, 0.0036], ["O", 0.9981, 0.6565, 0.6578], ["O", 0.2617, 0.1395, 0.4606], ["O", 0.314, 0.7809, 0.3212], ["O", 0.4829, 0.0658, 0.4584], ["O", 0.33, 0.5197, 0.4082], ["Ti", 0.8373, 0.452, 0.5849], ["O", 0.6462, 0.4822, 0.7771], ["O", 0.1318, 0.9268, 0.28], ["O", 0.1114, 0.4574, 0.3319], ["Ti", 0.1915, 0.908, 0.7633], ["Ti", 0.5886, 0.9783, 0.4148], ["Si", 0.4441, 0.5704, 0.461], ["O", 0.3046, 0.883, 0.8653], ["O", 0.4498, 0.2208, 0.0978], ["O", 0.8091, 0.8052, 0.6194], ["O", 0.9052, 0.0305, 0.9341], ["O", 0.2469, 0.0013, 0.669], ["O", 0.5257, 0.6666, 0.9221], ["Ti", 0.6166, 0.7478, 0.8316]]}, "run_times": ["r²SCAN and HSE06 on the channel's crystal in our DFT code (8 atoms): 26 s on 16 vCPUs (Intel Xeon).", "melt, quench and vibrations of the glass with PET-MAD, 6 runs (108 atoms): 1,523 to 1,794 s each on 4 vCPUs (AMD EPYC).", "r²SCAN relaxation of the glass in our DFT code, 6 runs (108 atoms): 120 to 545 s each on 16 vCPUs (AMD EPYC, Intel Xeon).", "levels of the glass in our DFT code, once with HSE06 and twice with dielectric-dependent PBE0, 6 runs (108 atoms): 301 to 599 s each on 16 vCPUs (AMD EPYC, Intel Xeon).", "melt and quench of the insulator on the channel with PET-MAD, 10 runs (224 atoms): 562 to 3,390 s each on 16 vCPUs (AMD EPYC, Intel Xeon).", "r²SCAN relaxation of the stack in our DFT code, 10 runs (224 atoms): 168 to 427 s each on 16 vCPUs (AMD EPYC, Intel Xeon)."]}